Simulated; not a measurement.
{"formula": "Fe4ZnC", "space_group": "C2/c", "property": "magnetic ground state among collinear orders", "method": {"name": "r²SCAN", "program": "dft", "known_error": "On metals of V to Ni other than oxides and halides in our tests, it told rightly whether a magnet has a net moment or is an antiferromagnet in 82 of 96, made strong magnets' net moments 14% too large on average, and gave moments to 13 of 22 that have no magnetic order. Its competing phases and elements may have used any of our builds. Put on one zero, their energies agreed within 0.13 meV per atom in nine of ten, but about one magnetic run in fifty ended in another state."}, "notes": ["The moments are spins alone, and a site's is that within a sphere whose radius is about 0.4 of its atom's shortest bond.", "A label such as Fe1 counts that element's sites, in the structure's order.", "Moments that are too large can reverse the polarisation's sign, as they do in iron.", "r²SCAN puts the magnetic metals Cr, Fe and Co too low in energy beside many of their compounds, so one that has been made can seem unstable, most of all where that element is among its competing phases.", "In our tests r²SCAN made most magnetic metals' net moments too large, a few by over half. A weak moment can be several times too large, and even a large one may not be real."], "caution": "Some of these results are doubtful; see the notes after them.", "structure": {"cell": {"a": 11.842, "b": 4.66, "c": 4.981, "beta": 106.51}, "sites": [["Fe", "8f", 0.097, 0.0704, 0.9716], ["Fe", "8f", 0.1974, 0.3977, 0.6283], ["Zn", "4e", 0, 0.4259, 0.25], ["C", "4c", 0.25, 0.25, 0]], "relaxed_in": "r²SCAN", "starting_structure": "a calculated one from the Alexandria database"}, "values": {"magnetic_order": "ferromagnetic", "kind_of_order_is_decided_in_this_method": true, "net_moment_μB_per_formula_unit": 9.45, "magnetisation_T": 1.67, "site_moments_μB": {"Fe1": 2.53, "Fe2": 2.16, "Zn": -0.06, "C": -0.17}, "spin_polarisation_at_fermi_level_percent": -46, "list_of_orders": [{"order": "parallel spins", "energy_meV_per_magnetic_atom": 0}, {"order": "spins opposed in none of the Fe2–Fe2 pairs at 2.45 Å, all of the Fe1–Fe1 pairs at 2.48 Å, none of the Fe1–Fe2 pairs at 2.50 Å and none of the Fe1–Fe1 pairs at 2.58 Å", "energy_meV_per_magnetic_atom": 60}, {"order": "spins opposed in none of the Fe2–Fe2 pairs at 2.45 Å, none of the Fe1–Fe1 pairs at 2.48 Å, none of the Fe1–Fe2 pairs at 2.50 Å and all of the Fe1–Fe1 pairs at 2.58 Å", "energy_meV_per_magnetic_atom": 110}, {"order": "spins opposed in all of the Fe2–Fe2 pairs at 2.45 Å, none of the Fe1–Fe1 pairs at 2.48 Å, none of the Fe1–Fe2 pairs at 2.50 Å and none of the Fe1–Fe1 pairs at 2.58 Å", "energy_meV_per_magnetic_atom": 118}]}, "ground_state": {"method": "r²SCAN", "program": "dft", "energy_above_hull_meV_per_atom": 120}, "notes_on_the_results": {"notes": ["By their coarse meshes of k-points, the list's energies can be several meV off.", "The polarisation is averaged over about 0.1 eV, and is negative since it favours the minority spin.", "This is the lowest state found from 23 collinear starts. The list's distances and energies, per Fe, are from rougher runs with fewer k-points, on the structure relaxed from parallel spins. With the two compared states relaxed and with the full k-points, the best other state lies 51 meV per Fe higher. The list leaves out further states, from +115 up."]}}